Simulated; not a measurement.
{"formula": "MgAg2ZnGa2", "space_group": "P2_1/m", "property": "electric field gradients and quadrupole couplings", "method": {"name": "r²SCAN", "program": "dft", "known_error": "In our tests on 74 crystals, 83 quadrupole couplings of various elements lay typically 10% from the measured ones, and within 25% four times in five, though small ones can be far off."}, "notes": ["The gradients are for atoms at rest. Vzz is the tensor's principal value of largest size. A coupling is the size of eQVzz/h, for the isotope's tabulated quadrupole moment Q (Stone, IAEA, INDC(NDS)-0833, 2021). A site's number counts its element's sites in the structure's order."], "caution": "Some of these results are doubtful; see the notes after them.", "values": {"sites": {"Mg": {"Vzz_1e21_V_per_m2": 2.05, "asymmetry": 0.06, "isotope": "25Mg", "quadrupole_coupling_size_MHz": 9.89, "highest_NQR_line_MHz": 2.96}, "Ag1": {"Vzz_1e21_V_per_m2": -10.0, "asymmetry": 0.63}, "Ag2": {"Vzz_1e21_V_per_m2": -2.47, "asymmetry": 0.53}, "Zn": {"Vzz_1e21_V_per_m2": -3.65, "asymmetry": 0.8, "isotope": "67Zn", "quadrupole_coupling_size_MHz": 10.8, "highest_NQR_line_MHz": 2.94}, "Ga": {"Vzz_1e21_V_per_m2": 5.25, "asymmetry": 0.53, "Vzz_axis": "at 83° to its shortest bond (to Ga)", "isotope": "69Ga", "quadrupole_coupling_size_MHz": 21.7, "highest_NQR_line_MHz": 11.4}}}, "structure": {"cell": {"a": 6.597, "b": 5.169, "c": 6.925, "beta": 112.02}, "sites": [["Mg", "2e", 0.1657, 0.25, 0.3408], ["Ag", "2e", 0.6904, 0.25, 0.4485], ["Ag", "2e", 0.9386, 0.25, 0.8917], ["Zn", "2e", 0.5146, 0.25, 0.7237], ["Ga", "4f", 0.2805, 0.5037, 0.8821]], "relaxed_in": "r²SCAN", "starting_structure": "a calculated one from the Alexandria database"}, "ground_state": {"method": "r²SCAN", "program": "dft", "energy_above_hull_meV_per_atom": 83, "magnetic_order": "none"}, "notes_on_the_results": {"notes": ["By Löwdin's projections, Ga's p orbital along the axis of Vzz holds 0.87 electrons, and the two across it 0.93 each on average. These counts move charge from anions to cations, so they compare only between sites with like neighbours, and to about 0.03 electron. In our tests an imbalance of under 0.2 electron followed the gradient poorly.", "At Mg, Ag1, Ag2 and Zn, a coarser mesh of k-points may change the gradient by up to a quarter, or by 0.04 × 10²¹ V/m² where it is small.", "Where the asymmetry is near 1, Vzz's sign and axis say little."]}, "run_times": {"this_property": ["r²SCAN single point with electric field gradients, 2 runs (12 atoms): 10 s (420 k-points) and 29 s (840 k-points) on 16 vCPUs (AMD EPYC).", "r²SCAN single point (12 atoms, 420 k-points): 15 s on 16 vCPUs (AMD EPYC).", "Together these used 14 vCPU-minutes."]}}